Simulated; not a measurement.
{"pair": "Rb–Cs", "atomic_numbers": [37, 55], "series": ["Short-range repulsion between Rb and another atom", "Short-range repulsion between Cs and another atom"], "about": "The energy of two neutral atoms as they're pushed together, over that of the separate atoms in the same method. It sets how an ion scatters and slows in plasma etching, sputtering and implantation. Each value is that of the lowest electronic state found with the nuclei at rest. A real collision can be too fast to stay in that state, and can eject electrons, and in a solid the neighbours change the last few eV.", "method": "All-electron calculations in PySCF, spin-unrestricted, with scalar relativity (spin-free X2C), Gaussian nuclei, density fitting and no spin–orbit coupling. The basis is Dyall's uncontracted all-electron triple-zeta one, to which we added even-tempered diffuse functions, and d and f functions in its gaps. It has no counterpoise correction. Of the functionals, r²SCAN is the main one, and only ωB97M-V has a term for dispersion.", "search": "At each distance r²SCAN searched the spins and the numbers of filled σ, π, δ and φ orbitals, in the like double-zeta basis, with real orbitals and the symmetry C2v. It moved one electron at a time, tried the neighbouring distances' configurations and orbitals, and tried opposite spins on the two atoms. The other methods ranked up to twelve of its configurations within 2 eV of its lowest, in that basis. Its own lowest few and each of theirs were then run in the triple-zeta basis, where each method gives its lowest. They all start from r²SCAN's orbitals, so they can miss a state that it puts higher or lacks, as where Hartree–Fock would part the two spins further, or slide into another of the same symmetry. No solution's stability was tested, so one may be a saddle point, and too high. For each free atom, up to eight within 2 eV were run in every method. A d-block atom was also run from every high-spin filling of its s and d orbitals, and of their hybrids. Under about 100 eV, Hartree–Fock then made a like search of its own for the pair, and gives the lower of its two results. MP2 and CCSD(T) weren't run on that search's states.", "correlated_methods": "CCSD(T) is unrestricted MP2 in the triple-zeta basis, plus the difference between CCSD(T) and MP2 in the double-zeta one, without its highest empty orbitals. For the pair it's the lowest over the configurations that are lowest in r²SCAN, ωB97M-V or MP2. A run with an amplitude over 0.6 has broken down, and isn't counted, for the pair or for an atom. CCSD(T) also needs the same Hartree–Fock determinant in both bases. So under 100 eV it isn't given where a jump in the difference between their MP2 correlation energies suggests otherwise, as at about 0.2% of points. MP2 and CCSD(T) correlate the outer 18 of the 92 electrons, and are given only at distances where a gap still lies between those and the rest. In MP2 tests of four heavy pairs that freeze shallow shells, that raised the repulsion by up to 4% at 20 to 110 eV, and by up to 16% at a few eV.", "formulas": "ZBL, Kr–C and Molière aren't calculations of this pair. They're the general screened Coulomb formulas that simulators of sputtering and implantation use, with the last two on Firsov's screening length, as in SDTrimSP's manual (Mutzke et al., report IPP 2019-02).", "numerical_checks": "A sample of 89 pairs was searched again, about twice as widely. Atoms with open d shells are the hardest to search, and there is one such atom in 39 of those pairs, and two in 14. Of the sample's 1845 distances, the second search was over 0.05 eV lower at 5 (at worst by 0.08 eV, for Mg–La at 2.2 Å, or 4% of its energy of 2.11 eV), and the first at 4 (at worst by 0.12 eV, for Br–Zr at 2 Å, or 7.1% of its energy of -1.67 eV). At 24 test geometries of 12 pairs, a much finer grid, exact integrals on the same density, and dropping fewer nearly dependent functions each moved r²SCAN's repulsion by at most 0.004 eV, and at most 0.7%.", "lab_check": "This sort of pair hasn't been checked against measurements, which we have only for pairs of noble gases. Pairs of noble gases missed our check against 26 curves of 14 pairs, which were fitted to the scattering of fast beams between 1954 and 1974, and mostly come from one review (Leonas, Sov. Phys. Usp. 15, 266 (1973)). At the middles of those curves, from 0.4 to 78 eV, r²SCAN's closest approach is off by a mean 5.4% (the mark was 5%, the signed mean is +3.7% and the worst 13%), CCSD(T)'s by 5.4% and the ZBL formula's by 9.7%. In its changes between pairs, of a mean 0.61 Å, r²SCAN is off by 21% (the mark was a third), with the right sign in 219 of the 222 over 0.1 Å.", "free_atoms_in_r²SCAN": {"Rb": {"spin": 1, "highest_filled_level_eV": -2.49}, "Cs": {"spin": 1, "highest_filled_level_eV": -2.32}}, "energies_eV": [{"distance_Å": 0.35, "r²SCAN": 7987.9, "LDA": 7964.5, "PBE0": 7983.7, "ωB97M-V": 7989.3, "Hartree–Fock": 8007.6, "ZBL": 8108.9, "Kr–C": 7607.3, "Molière": 8510.0}, {"distance_Å": 0.4, "r²SCAN": 5477.7, "LDA": 5458.2, "PBE0": 5474.8, "ωB97M-V": 5479.2, "Hartree–Fock": 5496.3, "MP2": 5489.9, "CCSD(T)": 5491.1, "ZBL": 5609.7, "Kr–C": 5236.1, "Molière": 6122.7}, {"distance_Å": 0.45, "r²SCAN": 3902.7, "LDA": 3885.7, "PBE0": 3900.5, "ωB97M-V": 3904.0, "Hartree–Fock": 3920.9, "MP2": 3914.4, "CCSD(T)": 3915.3, "ZBL": 3989.6, "Kr–C": 3699.4, "Molière": 4501.3}, {"distance_Å": 0.5, "r²SCAN": 2889.9, "LDA": 2875.8, "PBE0": 2888.7, "ωB97M-V": 2891.8, "Hartree–Fock": 2907.3, "MP2": 2901.9, "CCSD(T)": 2902.5, "ZBL": 2901.9, "Kr–C": 2670.8, "Molière": 3362.3}, {"distance_Å": 0.6, "r²SCAN": 1690.0, "LDA": 1679.1, "PBE0": 1688.9, "ωB97M-V": 1691.9, "Hartree–Fock": 1704.5, "MP2": 1698.9, "CCSD(T)": 1699.6, "ZBL": 1617.9, "Kr–C": 1466.3, "Molière": 1940.2}, {"distance_Å": 0.7, "r²SCAN": 1009.4, "LDA": 1000.2, "PBE0": 1008.9, "ωB97M-V": 1010.9, "Hartree–Fock": 1024.4, "MP2": 1017.2, "CCSD(T)": 1018.2, "ZBL": 950.7, "Kr–C": 848.8, "Molière": 1155.0}, {"distance_Å": 0.8, "r²SCAN": 617.3, "LDA": 610.3, "PBE0": 617.1, "ωB97M-V": 618.7, "Hartree–Fock": 629.2, "MP2": 623.0, "CCSD(T)": 624.0, "ZBL": 580.9, "Kr–C": 510.7, "Molière": 702.6}, {"distance_Å": 0.9, "r²SCAN": 398.6, "LDA": 393.0, "PBE0": 398.5, "ωB97M-V": 399.8, "Hartree–Fock": 408.7, "MP2": 403.2, "CCSD(T)": 404.0, "ZBL": 366.0, "Kr–C": 316.1, "Molière": 434.3}, {"distance_Å": 1.0, "r²SCAN": 270.5, "LDA": 265.8, "PBE0": 270.4, "ωB97M-V": 271.5, "Hartree–Fock": 279.4, "MP2": 274.3, "CCSD(T)": 275.1, "ZBL": 236.6, "Kr–C": 199.9, "Molière": 271.9}, {"distance_Å": 1.1, "r²SCAN": 189.7, "LDA": 185.6, "PBE0": 189.6, "ωB97M-V": 190.6, "Hartree–Fock": 197.3, "MP2": 193.0, "CCSD(T)": 193.7, "ZBL": 156.4, "Kr–C": 128.4, "Molière": 171.9}, {"distance_Å": 1.2, "r²SCAN": 135.3, "LDA": 131.9, "PBE0": 135.2, "ωB97M-V": 136.4, "Hartree–Fock": 141.8, "MP2": 138.2, "CCSD(T)": 138.7, "ZBL": 105.5, "Kr–C": 83.44, "Molière": 109.6}, {"distance_Å": 1.3, "r²SCAN": 97.42, "LDA": 94.28, "PBE0": 97.31, "ωB97M-V": 98.23, "Hartree–Fock": 103.2, "MP2": 99.69, "CCSD(T)": 100.1, "ZBL": 72.39, "Kr–C": 54.76, "Molière": 70.38}, {"distance_Å": 1.4, "r²SCAN": 71.17, "LDA": 68.51, "PBE0": 71.06, "ωB97M-V": 71.91, "Hartree–Fock": 76.52, "MP2": 72.96, "CCSD(T)": 73.36, "ZBL": 50.52, "Kr–C": 36.21, "Molière": 45.46}, {"distance_Å": 1.5, "r²SCAN": 52.45, "LDA": 50.19, "PBE0": 52.39, "ωB97M-V": 53.18, "Hartree–Fock": 57.23, "MP2": 53.86, "CCSD(T)": 54.21, "ZBL": 35.79, "Kr–C": 24.1, "Molière": 29.51}, {"distance_Å": 1.6, "r²SCAN": 38.62, "LDA": 36.25, "PBE0": 38.32, "ωB97M-V": 38.75, "Hartree–Fock": 42.69, "MP2": 39.33, "CCSD(T)": 39.65, "ZBL": 25.7, "Kr–C": 16.12, "Molière": 19.24}, {"distance_Å": 1.8, "r²SCAN": 20.96, "LDA": 19.18, "PBE0": 20.72, "ωB97M-V": 20.95, "Hartree–Fock": 24.01, "MP2": 21.38, "CCSD(T)": 21.63, "ZBL": 13.74, "Kr–C": 7.3, "Molière": 8.276}, {"distance_Å": 2.0, "r²SCAN": 11.53, "LDA": 10.17, "PBE0": 11.34, "ωB97M-V": 11.41, "Hartree–Fock": 13.8, "MP2": 11.76, "CCSD(T)": 11.93, "ZBL": 7.635, "Kr–C": 3.35, "Molière": 3.603}, {"distance_Å": 2.2, "r²SCAN": 6.386, "LDA": 5.344, "PBE0": 6.238, "ωB97M-V": 6.197, "Hartree–Fock": 8.077, "MP2": 6.471, "CCSD(T)": 6.57, "ZBL": 4.375, "Kr–C": 1.554, "Molière": 1.585}, {"distance_Å": 2.4, "r²SCAN": 3.578, "LDA": 2.763, "PBE0": 3.459, "ωB97M-V": 3.345, "Hartree–Fock": 4.861, "MP2": 3.567, "CCSD(T)": 3.609, "ZBL": 2.566, "Kr–C": 0.727, "Molière": 0.703}, {"distance_Å": 2.6, "r²SCAN": 2.046, "LDA": 1.384, "PBE0": 1.94, "ωB97M-V": 1.784, "Hartree–Fock": 3.044, "MP2": 1.974, "CCSD(T)": 1.974, "ZBL": 1.531, "Kr–C": 0.342, "Molière": 0.314}, {"distance_Å": 2.8, "r²SCAN": 1.192, "LDA": 0.628, "PBE0": 1.09, "ωB97M-V": 0.912, "Hartree–Fock": 1.991, "MP2": 1.088, "CCSD(T)": 1.059, "ZBL": 0.926, "Kr–C": 0.162, "Molière": 0.141}, {"distance_Å": 3.0, "r²SCAN": 0.69, "LDA": 0.184, "PBE0": 0.581, "ωB97M-V": 0.398, "Hartree–Fock": 1.363, "MP2": 0.574, "CCSD(T)": 0.525, "ZBL": 0.566, "Kr–C": 0.077, "Molière": 0.064}, {"distance_Å": 3.25, "r²SCAN": 0.307, "LDA": -0.16, "PBE0": 0.183, "ωB97M-V": 0.0, "Hartree–Fock": 0.888, "MP2": 0.189, "CCSD(T)": 0.126, "ZBL": 0.309, "Kr–C": 0.031, "Molière": 0.024}, {"distance_Å": 3.5, "r²SCAN": 0.061, "LDA": -0.377, "PBE0": -0.078, "ωB97M-V": -0.26, "Hartree–Fock": 0.59, "MP2": -0.052, "CCSD(T)": -0.123, "ZBL": 0.17, "Kr–C": 0.012, "Molière": 0.009}, {"distance_Å": 3.75, "r²SCAN": -0.109, "LDA": -0.513, "PBE0": -0.254, "ωB97M-V": -0.432, "Hartree–Fock": 0.384, "MP2": -0.052, "CCSD(T)": -0.254, "ZBL": 0.094, "Kr–C": 0.005, "Molière": 0.003}], "closest_approach": {"about": "The turning point of a head-on collision with that energy in the centre-of-mass frame, by interpolating each method's energies.", "values": [{"energy_eV": 1, "distance_Å": {"r²SCAN": 2.865, "LDA": 2.688, "PBE0": 2.829, "ωB97M-V": 2.774, "Hartree–Fock": 3.179, "MP2": 2.828, "CCSD(T)": 2.818, "ZBL": 2.769, "Kr–C": 2.316, "Molière": 2.313}, "formulas'_errors_in_%_of_r²SCAN's_distance": {"ZBL": -3.4, "Kr–C": -19.2, "Molière": -19.3}, "of_the_methods_but_Hartree–Fock": {"spread_in_%_of_r²SCAN's_distance": 6.2, "against_ZBL": "they disagree on the sign"}}, {"energy_eV": 3, "distance_Å": {"r²SCAN": 2.462, "LDA": 2.375, "PBE0": 2.449, "ωB97M-V": 2.435, "Hartree–Fock": 2.607, "MP2": 2.458, "CCSD(T)": 2.462, "ZBL": 2.341, "Kr–C": 2.029, "Molière": 2.044}, "formulas'_errors_in_%_of_r²SCAN's_distance": {"ZBL": -4.9, "Kr–C": -17.6, "Molière": -17.0}, "of_the_methods_but_Hartree–Fock": {"spread_in_%_of_r²SCAN's_distance": 3.5, "against_ZBL": "all stop the atoms farther apart"}}, {"energy_eV": 10, "distance_Å": {"r²SCAN": 2.048, "LDA": 2.005, "PBE0": 2.042, "ωB97M-V": 2.043, "Hartree–Fock": 2.119, "MP2": 2.054, "CCSD(T)": 2.059, "ZBL": 1.907, "Kr–C": 1.72, "Molière": 1.755}, "formulas'_errors_in_%_of_r²SCAN's_distance": {"ZBL": -6.9, "Kr–C": -16.0, "Molière": -14.3}, "of_the_methods_but_Hartree–Fock": {"spread_in_%_of_r²SCAN's_distance": 2.6, "against_ZBL": "all stop the atoms farther apart"}}, {"energy_eV": 30, "distance_Å": {"r²SCAN": 1.682, "LDA": 1.659, "PBE0": 1.679, "ωB97M-V": 1.682, "Hartree–Fock": 1.722, "MP2": 1.688, "CCSD(T)": 1.691, "ZBL": 1.553, "Kr–C": 1.446, "Molière": 1.496}, "formulas'_errors_in_%_of_r²SCAN's_distance": {"ZBL": -7.7, "Kr–C": -14.0, "Molière": -11.1}, "of_the_methods_but_Hartree–Fock": {"spread_in_%_of_r²SCAN's_distance": 1.9, "against_ZBL": "all stop the atoms farther apart"}}, {"energy_eV": 100, "distance_Å": {"r²SCAN": 1.292, "LDA": 1.282, "PBE0": 1.292, "ωB97M-V": 1.294, "Hartree–Fock": 1.31, "MP2": 1.299, "CCSD(T)": 1.3, "ZBL": 1.214, "Kr–C": 1.158, "Molière": 1.221}, "formulas'_errors_in_%_of_r²SCAN's_distance": {"ZBL": -6.0, "Kr–C": -10.4, "Molière": -5.5}, "of_the_methods_but_Hartree–Fock": {"spread_in_%_of_r²SCAN's_distance": 1.4, "against_ZBL": "all stop the atoms farther apart"}}, {"energy_eV": 300, "distance_Å": {"r²SCAN": 0.972, "LDA": 0.968, "PBE0": 0.972, "ωB97M-V": 0.973, "Hartree–Fock": 0.981, "MP2": 0.976, "CCSD(T)": 0.977, "ZBL": 0.945, "Kr–C": 0.911, "Molière": 0.979}, "formulas'_errors_in_%_of_r²SCAN's_distance": {"ZBL": -2.8, "Kr–C": -6.3, "Molière": 0.7}, "of_the_methods_but_Hartree–Fock": {"spread_in_%_of_r²SCAN's_distance": 0.9, "against_ZBL": "all stop the atoms farther apart"}}, {"energy_eV": 1000, "distance_Å": {"r²SCAN": 0.702, "LDA": 0.7, "PBE0": 0.702, "ωB97M-V": 0.702, "Hartree–Fock": 0.705, "MP2": 0.703, "CCSD(T)": 0.704, "ZBL": 0.69, "Kr–C": 0.669, "Molière": 0.729}, "formulas'_errors_in_%_of_r²SCAN's_distance": {"ZBL": -1.7, "Kr–C": -4.7, "Molière": 3.8}, "of_the_methods_but_Hartree–Fock": {"spread_in_%_of_r²SCAN's_distance": 0.5, "against_ZBL": "all stop the atoms farther apart"}}, {"energy_eV": 3000, "distance_Å": {"r²SCAN": 0.4936, "LDA": 0.4927, "PBE0": 0.4935, "ωB97M-V": 0.4937, "Hartree–Fock": 0.4946, "MP2": 0.4942, "CCSD(T)": 0.4943, "ZBL": 0.4946, "Kr–C": 0.4818, "Molière": 0.52}, "formulas'_errors_in_%_of_r²SCAN's_distance": {"ZBL": 0.2, "Kr–C": -2.4, "Molière": 5.4}, "of_the_methods_but_Hartree–Fock": {"spread_in_%_of_r²SCAN's_distance": 0.3, "against_ZBL": "all stop the atoms closer together"}}]}, "momentum_transfer_cross_section": {"about": "The classical scattering integral of 1 − cos θ over the impact area, at that energy in the centre-of-mass frame, by our own quadrature. A calculated curve counts only where it's positive, so the pair's attraction is left out. The nuclear stopping is the energy that the moving atom loses to one at rest, integrated over the impact area, and so is that area times half its loss in a head-on collision. It's for the elements' mean masses, and leaves out electronic stopping.", "values": [{"energy_eV": 100, "area_Å²": {"r²SCAN": 6.22, "LDA": 6.11, "PBE0": 6.21, "ωB97M-V": 6.25, "Hartree–Fock": 6.43, "MP2": 6.29, "CCSD(T)": 6.31, "ZBL": 5.36, "Kr–C": 4.82, "Molière": 5.29}, "formulas'_errors_in_%_of_r²SCAN's_area": {"ZBL": -13.8, "Kr–C": -22.5, "Molière": -15.0}, "nuclear_stopping": {"Rb on Cs": {"energy_in_the_laboratory_eV": 164, "eV_Å²": {"r²SCAN": 487.0, "ZBL": 420.0}}, "Cs on Rb": {"energy_in_the_laboratory_eV": 256, "eV_Å²": {"r²SCAN": 757.0, "ZBL": 652.0}}}}, {"energy_eV": 300, "area_Å²": {"r²SCAN": 3.63, "LDA": 3.6, "PBE0": 3.63, "ωB97M-V": 3.65, "Hartree–Fock": 3.71, "MP2": 3.67, "CCSD(T)": 3.67, "ZBL": 3.32, "Kr–C": 3.07, "Molière": 3.5}, "formulas'_errors_in_%_of_r²SCAN's_area": {"ZBL": -8.7, "Kr–C": -15.4, "Molière": -3.8}, "nuclear_stopping": {"Rb on Cs": {"energy_in_the_laboratory_eV": 493, "eV_Å²": {"r²SCAN": 853.0, "ZBL": 779.0}}, "Cs on Rb": {"energy_in_the_laboratory_eV": 767, "eV_Å²": {"r²SCAN": 1330.0, "ZBL": 1210.0}}}}, {"energy_eV": 1000, "area_Å²": {"r²SCAN": 1.9, "LDA": 1.88, "PBE0": 1.9, "ωB97M-V": 1.9, "Hartree–Fock": 1.91, "MP2": 1.91, "CCSD(T)": 1.91, "ZBL": 1.83, "Kr–C": 1.72, "Molière": 2.03}, "formulas'_errors_in_%_of_r²SCAN's_area": {"ZBL": -3.4, "Kr–C": -9.3, "Molière": 6.8}, "nuclear_stopping": {"Rb on Cs": {"energy_in_the_laboratory_eV": 1643, "eV_Å²": {"r²SCAN": 1480.0, "ZBL": 1430.0}}, "Cs on Rb": {"energy_in_the_laboratory_eV": 2555, "eV_Å²": {"r²SCAN": 2310.0, "ZBL": 2230.0}}}}, {"energy_eV": 3000, "area_Å²": {"r²SCAN": 0.996, "LDA": 0.992, "PBE0": 0.995, "ωB97M-V": 0.996, "Hartree–Fock": 1.0, "MP2": 0.999, "CCSD(T)": 0.999, "ZBL": 0.979, "Kr–C": 0.926, "Molière": 1.1}, "formulas'_errors_in_%_of_r²SCAN's_area": {"ZBL": -1.6, "Kr–C": -7.0, "Molière": 10.0}, "nuclear_stopping": {"Rb on Cs": {"energy_in_the_laboratory_eV": 4929, "eV_Å²": {"r²SCAN": 2340.0, "ZBL": 2300.0}}, "Cs on Rb": {"energy_in_the_laboratory_eV": 7665, "eV_Å²": {"r²SCAN": 3640.0, "ZBL": 3580.0}}}}]}, "electronic_states": {"about": "In r²SCAN. The screening is the energy as a share of the bare nuclei's repulsion. The spin is the excess of electrons with one spin over those with the other, or 2S. Where S² is well over S(S + 1), the determinant mixes several spin states, and its spin needn't be the true ground state's. Other methods' spins are given where their lowest configuration's differs. A dipole is positive if the second atom's end is. The next configuration's energy is over the lowest's, and is given only where one that was run lies within 1 eV. It has to differ in its numbers of σ, π, δ or φ electrons, or of doubly filled orbitals.", "values": [{"distance_Å": 0.35, "screening": 0.0954, "electrons": "33 σ, 39 π, 16 δ, 4 φ", "spin": 2, "S²": 2.0, "highest_filled_level_eV": -3.52, "dipole_D": -2.4, "next_configuration_eV": 0.28, "starts_tried": 17}, {"distance_Å": 0.4, "screening": 0.0748, "electrons": "35 σ, 37 π, 16 δ, 4 φ", "spin": 2, "S²": 2.01, "highest_filled_level_eV": -3.5, "dipole_D": -0.29, "next_configuration_eV": 0.66, "starts_tried": 21}, {"distance_Å": 0.45, "screening": 0.0599, "electrons": "36 σ, 36 π, 16 δ, 4 φ", "spin": 0, "S²": 0.0, "highest_filled_level_eV": -4.41, "dipole_D": 0.44, "starts_tried": 21}, {"distance_Å": 0.5, "screening": 0.0493, "electrons": "36 σ, 37 π, 16 δ, 3 φ", "spin": 2, "S²": 2.01, "highest_filled_level_eV": -3.99, "dipole_D": -1.22, "spin_in_other_methods": {"Hartree–Fock": 4}, "next_configuration_eV": 0.03, "starts_tried": 25}, {"distance_Å": 0.6, "screening": 0.0346, "electrons": "36 σ, 40 π, 16 δ", "spin": 0, "S²": 1.8, "highest_filled_level_eV": -4.61, "dipole_D": -1.51, "spin_in_other_methods": {"PBE0": 4, "Hartree–Fock": 4, "MP2": 4}, "starts_tried": 26}, {"distance_Å": 0.7, "screening": 0.0241, "electrons": "36 σ, 40 π, 16 δ", "spin": 0, "S²": 0.0, "highest_filled_level_eV": -3.25, "dipole_D": -0.98, "starts_tried": 17}, {"distance_Å": 0.8, "screening": 0.0169, "electrons": "36 σ, 40 π, 16 δ", "spin": 0, "S²": 0.0, "highest_filled_level_eV": -2.9, "dipole_D": -0.31, "starts_tried": 14}, {"distance_Å": 0.9, "screening": 0.0122, "electrons": "36 σ, 40 π, 16 δ", "spin": 0, "S²": 0.0, "highest_filled_level_eV": -2.57, "dipole_D": 0.0, "starts_tried": 13}, {"distance_Å": 1.0, "screening": 0.00923, "electrons": "36 σ, 40 π, 16 δ", "spin": 0, "S²": 0.0, "highest_filled_level_eV": -2.24, "dipole_D": 0.06, "next_configuration_eV": 0.84, "starts_tried": 13}, {"distance_Å": 1.1, "screening": 0.00712, "electrons": "36 σ, 40 π, 16 δ", "spin": 0, "S²": 0.41, "highest_filled_level_eV": -2.32, "dipole_D": 0.35, "spin_in_other_methods": {"Hartree–Fock": 2}, "next_configuration_eV": 0.2, "starts_tried": 17}, {"distance_Å": 1.2, "screening": 0.00554, "electrons": "37 σ, 40 π, 15 δ", "spin": 2, "S²": 2.01, "highest_filled_level_eV": -2.61, "dipole_D": 1.09, "spin_in_other_methods": {"Hartree–Fock": 4}, "next_configuration_eV": 0.17, "starts_tried": 21}, {"distance_Å": 1.3, "screening": 0.00432, "electrons": "38 σ, 40 π, 14 δ", "spin": 0, "S²": 1.0, "highest_filled_level_eV": -3.16, "dipole_D": 1.11, "spin_in_other_methods": {"LDA": 2, "PBE0": 2, "ωB97M-V": 2, "Hartree–Fock": 4, "MP2": 2, "CCSD(T)": 2}, "next_configuration_eV": 0.37, "starts_tried": 24}, {"distance_Å": 1.4, "screening": 0.0034, "electrons": "38 σ, 40 π, 14 δ", "spin": 2, "S²": 2.41, "highest_filled_level_eV": -2.84, "dipole_D": -0.11, "next_configuration_eV": 0.29, "starts_tried": 21}, {"distance_Å": 1.5, "screening": 0.00268, "electrons": "39 σ, 40 π, 13 δ", "spin": 2, "S²": 2.0, "highest_filled_level_eV": -2.83, "dipole_D": -0.95, "spin_in_other_methods": {"ωB97M-V": 0, "MP2": 0, "CCSD(T)": 0}, "next_configuration_eV": 0.51, "starts_tried": 19}, {"distance_Å": 1.6, "screening": 0.00211, "electrons": "40 σ, 40 π, 12 δ", "spin": 0, "S²": 0.0, "highest_filled_level_eV": -2.92, "dipole_D": -1.15, "next_configuration_eV": 0.15, "starts_tried": 16}, {"distance_Å": 1.8, "screening": 0.00129, "electrons": "40 σ, 40 π, 12 δ", "spin": 0, "S²": 0.0, "highest_filled_level_eV": -2.79, "dipole_D": -0.19, "next_configuration_eV": 0.68, "starts_tried": 12}, {"distance_Å": 2.0, "screening": 0.000787, "electrons": "40 σ, 40 π, 12 δ", "spin": 0, "S²": 0.0, "highest_filled_level_eV": -2.67, "dipole_D": 0.37, "starts_tried": 12}, {"distance_Å": 2.2, "screening": 0.000479, "electrons": "40 σ, 40 π, 12 δ", "spin": 0, "S²": 0.0, "highest_filled_level_eV": -2.61, "dipole_D": 0.74, "starts_tried": 12}, {"distance_Å": 2.4, "screening": 0.000293, "electrons": "40 σ, 40 π, 12 δ", "spin": 0, "S²": 0.0, "highest_filled_level_eV": -2.58, "dipole_D": 1.02, "next_configuration_eV": 0.96, "starts_tried": 12}, {"distance_Å": 2.6, "screening": 0.000182, "electrons": "40 σ, 40 π, 12 δ", "spin": 0, "S²": 0.0, "highest_filled_level_eV": -2.58, "dipole_D": 1.21, "next_configuration_eV": 0.78, "starts_tried": 12}, {"distance_Å": 2.8, "screening": 0.000114, "electrons": "40 σ, 40 π, 12 δ", "spin": 0, "S²": 0.0, "highest_filled_level_eV": -2.57, "dipole_D": 1.32, "next_configuration_eV": 0.67, "starts_tried": 12}, {"distance_Å": 3.0, "screening": 7.06e-05, "electrons": "40 σ, 40 π, 12 δ", "spin": 0, "S²": 0.0, "highest_filled_level_eV": -2.56, "dipole_D": 1.36, "next_configuration_eV": 0.62, "starts_tried": 12}, {"distance_Å": 3.25, "screening": 3.4e-05, "electrons": "40 σ, 40 π, 12 δ", "spin": 0, "S²": 0.0, "highest_filled_level_eV": -2.54, "dipole_D": 1.38, "next_configuration_eV": 0.59, "starts_tried": 12}, {"distance_Å": 3.5, "screening": 7.25e-06, "electrons": "40 σ, 40 π, 12 δ", "spin": 0, "S²": 0.0, "highest_filled_level_eV": -2.49, "dipole_D": 1.42, "next_configuration_eV": 0.57, "starts_tried": 12}, {"distance_Å": 3.75, "screening": -1.4e-05, "electrons": "40 σ, 40 π, 12 δ", "spin": 0, "S²": 0.14, "highest_filled_level_eV": -2.47, "dipole_D": 1.32, "next_configuration_eV": 0.54, "starts_tried": 12}]}, "convergence_with_the_basis": [{"distance_Å": 0.5, "r²SCAN_eV": {"double_zeta": 2927.5, "triple_zeta": 2889.9, "quadruple_zeta": 2880.4}, "triple_over_quadruple_in_%": 0.3}, {"distance_Å": 1.0, "r²SCAN_eV": {"double_zeta": 273.9, "triple_zeta": 270.5, "quadruple_zeta": 269.2}, "triple_over_quadruple_in_%": 0.5}, {"distance_Å": 1.6, "r²SCAN_eV": {"double_zeta": 38.84, "triple_zeta": 38.62, "quadruple_zeta": 38.48}, "triple_over_quadruple_in_%": 0.4}, {"distance_Å": 2.4, "r²SCAN_eV": {"double_zeta": 3.588, "triple_zeta": 3.578, "quadruple_zeta": 3.559}, "triple_over_quadruple_in_%": 0.5}], "against_VASP": {"about": "How close VASP's PAW files can come. These are other runs than those above: r²SCAN without spin and with Fermi smearing of 0.3 eV, for the pair and its atoms, so that both codes treat spin and occupations alike. The values are free energies. VASP had its PBE-made files, a cubic box of 11 Å and the stated cutoff. Its error is against PySCF with all electrons, and includes those of its frozen cores, its overlapping spheres, its cutoff and its box, and that of PySCF's basis. The box's reached 3.5% in tests with Cs, at 3 eV. VASP's error is given as a percentage only where the all-electron repulsion is over 3 eV. A null is a run that didn't converge or finish, as VASP's may not where its spheres overlap far.", "values": [{"distance_Å": 1.0, "all_electrons_eV": 270.6, "VASP_eV": {"Rb_pv and Cs_sv at 400 eV": 193.0, "Rb_sv and Cs_sv at 400 eV": 243.2, "Rb_sv_GW and Cs_sv_GW at 900 eV": 261.5}, "error_in_%": {"Rb_pv and Cs_sv at 400 eV": -28.7, "Rb_sv and Cs_sv at 400 eV": -10.1, "Rb_sv_GW and Cs_sv_GW at 900 eV": -3.4}}, {"distance_Å": 1.1, "all_electrons_eV": 189.8, "VASP_eV": {"Rb_pv and Cs_sv at 400 eV": 144.5, "Rb_sv and Cs_sv at 400 eV": 179.0, "Rb_sv_GW and Cs_sv_GW at 900 eV": 190.9}, "error_in_%": {"Rb_pv and Cs_sv at 400 eV": -23.9, "Rb_sv and Cs_sv at 400 eV": -5.7, "Rb_sv_GW and Cs_sv_GW at 900 eV": 0.6}}, {"distance_Å": 1.2, "all_electrons_eV": 135.5, "VASP_eV": {"Rb_pv and Cs_sv at 400 eV": 109.3, "Rb_sv and Cs_sv at 400 eV": 132.2, "Rb_sv_GW and Cs_sv_GW at 900 eV": 139.7}, "error_in_%": {"Rb_pv and Cs_sv at 400 eV": -19.3, "Rb_sv and Cs_sv at 400 eV": -2.4, "Rb_sv_GW and Cs_sv_GW at 900 eV": 3.1}}, {"distance_Å": 1.3, "all_electrons_eV": 97.74, "VASP_eV": {"Rb_pv and Cs_sv at 400 eV": 84.11, "Rb_sv and Cs_sv at 400 eV": 98.4, "Rb_sv_GW and Cs_sv_GW at 900 eV": 103.0}, "error_in_%": {"Rb_pv and Cs_sv at 400 eV": -13.9, "Rb_sv and Cs_sv at 400 eV": 0.7, "Rb_sv_GW and Cs_sv_GW at 900 eV": 5.4}}, {"distance_Å": 1.4, "all_electrons_eV": 71.39, "VASP_eV": {"Rb_pv and Cs_sv at 400 eV": 65.45, "Rb_sv and Cs_sv at 400 eV": 73.78, "Rb_sv_GW and Cs_sv_GW at 900 eV": 76.29}, "error_in_%": {"Rb_pv and Cs_sv at 400 eV": -8.3, "Rb_sv and Cs_sv at 400 eV": 3.4, "Rb_sv_GW and Cs_sv_GW at 900 eV": 6.9}}, {"distance_Å": 1.5, "all_electrons_eV": 52.58, "VASP_eV": {"Rb_pv and Cs_sv at 400 eV": 50.8, "Rb_sv and Cs_sv at 400 eV": 55.17, "Rb_sv_GW and Cs_sv_GW at 900 eV": 56.21}, "error_in_%": {"Rb_pv and Cs_sv at 400 eV": -3.4, "Rb_sv and Cs_sv at 400 eV": 4.9, "Rb_sv_GW and Cs_sv_GW at 900 eV": 6.9}}, {"distance_Å": 1.6, "all_electrons_eV": 38.7, "VASP_eV": {"Rb_pv and Cs_sv at 400 eV": 39.15, "Rb_sv and Cs_sv at 400 eV": 40.97, "Rb_sv_GW and Cs_sv_GW at 900 eV": 40.92}, "error_in_%": {"Rb_pv and Cs_sv at 400 eV": 1.2, "Rb_sv and Cs_sv at 400 eV": 5.9, "Rb_sv_GW and Cs_sv_GW at 900 eV": 5.7}}, {"distance_Å": 1.8, "all_electrons_eV": 21.17, "VASP_eV": {"Rb_pv and Cs_sv at 400 eV": 22.96, "Rb_sv and Cs_sv at 400 eV": 22.45, "Rb_sv_GW and Cs_sv_GW at 900 eV": 21.7}, "error_in_%": {"Rb_pv and Cs_sv at 400 eV": 8.5, "Rb_sv and Cs_sv at 400 eV": 6.1, "Rb_sv_GW and Cs_sv_GW at 900 eV": 2.5}}, {"distance_Å": 2.0, "all_electrons_eV": 11.74, "VASP_eV": {"Rb_pv and Cs_sv at 400 eV": 13.2, "Rb_sv and Cs_sv at 400 eV": 12.35, "Rb_sv_GW and Cs_sv_GW at 900 eV": 11.9}, "error_in_%": {"Rb_pv and Cs_sv at 400 eV": 12.4, "Rb_sv and Cs_sv at 400 eV": 5.2, "Rb_sv_GW and Cs_sv_GW at 900 eV": 1.3}}, {"distance_Å": 2.2, "all_electrons_eV": 6.582, "VASP_eV": {"Rb_pv and Cs_sv at 400 eV": 7.474, "Rb_sv and Cs_sv at 400 eV": 6.88, "Rb_sv_GW and Cs_sv_GW at 900 eV": 6.699}, "error_in_%": {"Rb_pv and Cs_sv at 400 eV": 13.6, "Rb_sv and Cs_sv at 400 eV": 4.5, "Rb_sv_GW and Cs_sv_GW at 900 eV": 1.8}}, {"distance_Å": 2.4, "all_electrons_eV": 3.745, "VASP_eV": {"Rb_pv and Cs_sv at 400 eV": 4.231, "Rb_sv and Cs_sv at 400 eV": 3.907, "Rb_sv_GW and Cs_sv_GW at 900 eV": 3.84}, "error_in_%": {"Rb_pv and Cs_sv at 400 eV": 13.0, "Rb_sv and Cs_sv at 400 eV": 4.3, "Rb_sv_GW and Cs_sv_GW at 900 eV": 2.5}}]}, "run_times": ["a free atom's levels in PySCF, in r²SCAN and then Hartree–Fock, to choose its frozen core, 2 runs (1 atoms): 5 to 6 s each on 16 vCPUs (AMD EPYC).", "all-electron runs of a free atom in PySCF: a search of its configurations in r²SCAN, and then LDA, PBE0, ωB97M-V, Hartree–Fock, MP2 and CCSD(T), 2 runs (1 atoms): 30 to 43 s each on 16 vCPUs (AMD EPYC).", "all-electron runs of the pair at each distance in PySCF: a search of its configurations in r²SCAN, and then LDA, PBE0, ωB97M-V, Hartree–Fock, MP2 and CCSD(T) (2 atoms): 5,788 s on 32 vCPUs (Intel Xeon).", "a search of the pair's configurations, in all-electron Hartree–Fock in PySCF (2 atoms): 5,471 s on 16 vCPUs (Intel Xeon).", "all-electron r²SCAN single points without spin in PySCF, of the pair and its atoms (2 atoms): 214 s on 16 vCPUs (Intel Xeon)."]}